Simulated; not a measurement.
{"formula": "Mg3Ni5O8", "space_group": "R-3m", "property": "infrared spectrum", "method": {"name": "r²SCAN+U (U = 2.4 eV on Ni), from the harmonic vibrations at Γ and the Born charges, with those charges from Berry phases, and with the electronic permittivity in HSE06", "program": "dft", "known_error": "In our tests of r²SCAN on 200 measured infrared and Raman lines of 41 crystals, half of the frequencies were within 1.6% and nine in ten within 7%, soft ones worst, but no intensity was compared with a measurement; none of those tests was on a magnet."}, "notes": ["By symmetry, the optical modes are 3A1g + 4Eg, seen in Raman spectra alone; 8A2u + 11Eu, seen in infrared spectra alone; and 3A1u + A2g, seen in neither.", "Only a few kinds of bond are examined in naming a mode's motion, so it may also stretch others.", "The lines are at their harmonic, transverse frequencies. Stability away from Γ wasn't calculated. Intensities are areas, averaged over directions and for a mole of the formula as it's written. A relative one has the largest as 100, and is null where symmetry forbids the line. Brackets give the direction of the field that is absorbed. Only the main shares of the kinetic energy are given.", "The remaining notes are on the crystal's structure and ground state.", "In our tests on oxides of divalent Mn or Ni, the gap in r²SCAN with a U was mostly too narrow, by up to 1.8 eV.", "r²SCAN+U can choose the wrong magnetic order, or give one to a crystal that really has none."], "caution": "Some of these results are doubtful; see the notes after them.", "structure": {"cell": {"a": 5.945, "c": 14.472}, "sites": [["Mg", "9d", 0.5, 0, 0.5], ["Ni", "3a", 0, 0, 0], ["Ni", "3b", 0, 0, 0.5], ["Ni", "9e", 0.5, 0, 0], ["O", "6c", 0, 0, 0.2488], ["O", "18h", 0.1662, 0.8338, 0.0838]], "relaxed_in": "r²SCAN+U (U = 2.4 eV on Ni)", "starting_structure": "a calculated one from the Alexandria database"}, "values": {"infrared_active_lines": 19, "strongest_line_cm-1": 396, "its_intensity_km_per_mol": 4767, "total_intensity_km_per_mol": 9145, "highest_polar_longitudinal_frequency_cm-1": 647, "lines": [{"frequency_cm-1": 192, "symmetry": "Eu (⊥ c)", "relative_intensity": 0, "raman_active": false, "kinetic_energy": "Ni 93%"}, {"frequency_cm-1": 197, "symmetry": "A2u (∥ c)", "relative_intensity": 0, "raman_active": false, "kinetic_energy": "Ni 82%"}, {"frequency_cm-1": 197, "symmetry": "A1u", "relative_intensity": null, "raman_active": false, "kinetic_energy": "Ni 95%"}, {"frequency_cm-1": 197, "symmetry": "Eu (⊥ c)", "relative_intensity": 0, "raman_active": false, "kinetic_energy": "Ni 94%"}, {"frequency_cm-1": 212, "symmetry": "A2u (∥ c)", "relative_intensity": 0, "raman_active": false, "kinetic_energy": "Ni 94%"}, {"frequency_cm-1": 216, "symmetry": "Eu (⊥ c)", "relative_intensity": 0, "raman_active": false, "kinetic_energy": "Ni 89%"}, {"frequency_cm-1": 232, "symmetry": "Eu (⊥ c)", "relative_intensity": 0, "raman_active": false, "kinetic_energy": "Ni 60%, Mg 34%"}, {"frequency_cm-1": 257, "symmetry": "Eu (⊥ c)", "relative_intensity": 0, "raman_active": false, "kinetic_energy": "Mg 63%, Ni 27%"}, {"frequency_cm-1": 263, "symmetry": "A1u", "relative_intensity": null, "raman_active": false, "kinetic_energy": "Mg 88%"}, {"frequency_cm-1": 291, "symmetry": "A2u (∥ c)", "relative_intensity": 0, "raman_active": false, "kinetic_energy": "Ni 93%"}, {"frequency_cm-1": 332, "symmetry": "Eu (⊥ c)", "relative_intensity": 0, "raman_active": false, "kinetic_energy": "Mg 65%, Ni 30%"}, {"frequency_cm-1": 351, "symmetry": "Eg", "relative_intensity": null, "raman_active": true, "kinetic_energy": "O 100%", "motion": "stretches Ni–O"}, {"frequency_cm-1": 351, "symmetry": "A1g", "relative_intensity": null, "raman_active": true, "kinetic_energy": "O 100%"}, {"frequency_cm-1": 356, "symmetry": "Eg", "relative_intensity": null, "raman_active": true, "kinetic_energy": "O 100%"}, {"frequency_cm-1": 361, "symmetry": "Eg", "relative_intensity": null, "raman_active": true, "kinetic_energy": "O 100%", "motion": "stretches Ni–O and Mg–O"}, {"frequency_cm-1": 361, "symmetry": "A2g", "relative_intensity": null, "raman_active": false, "kinetic_energy": "O 100%"}, {"frequency_cm-1": 369, "symmetry": "A2u (∥ c)", "relative_intensity": 38, "raman_active": false, "kinetic_energy": "O 61%, Ni 38%", "motion": "stretches Ni–O"}, {"frequency_cm-1": 396, "symmetry": "Eu (⊥ c)", "relative_intensity": 100, "raman_active": false, "kinetic_energy": "O 65%, Ni 19%, Mg 17%", "motion": "stretches Ni–O"}, {"frequency_cm-1": 419, "symmetry": "A2u (∥ c)", "relative_intensity": 27, "raman_active": false, "kinetic_energy": "Mg 65%, O 19%, Ni 17%", "motion": "stretches Mg–O"}, {"frequency_cm-1": 419, "symmetry": "Eu (⊥ c)", "relative_intensity": 23, "raman_active": false, "kinetic_energy": "Mg 64%, Ni 22%", "motion": "stretches Mg–O"}, {"frequency_cm-1": 426, "symmetry": "A2u (∥ c)", "relative_intensity": 0, "raman_active": false, "kinetic_energy": "O 84%", "motion": "stretches Ni–O"}, {"frequency_cm-1": 435, "symmetry": "Eu (⊥ c)", "relative_intensity": 2, "raman_active": false, "kinetic_energy": "O 86%", "motion": "stretches Ni–O"}, {"frequency_cm-1": 444, "symmetry": "Eu (⊥ c)", "relative_intensity": 0, "raman_active": false, "kinetic_energy": "O 80%, Mg 18%", "motion": "stretches Mg–O and Ni–O"}, {"frequency_cm-1": 451, "symmetry": "A1u", "relative_intensity": null, "raman_active": false, "kinetic_energy": "O 85%", "motion": "stretches Mg–O and Ni–O"}, {"frequency_cm-1": 467, "symmetry": "A2u (∥ c)", "relative_intensity": 0, "raman_active": false, "kinetic_energy": "Mg 88%", "motion": "stretches Mg–O"}, {"frequency_cm-1": 507, "symmetry": "Eu (⊥ c)", "relative_intensity": 0, "raman_active": false, "kinetic_energy": "O 97%", "motion": "stretches Ni–O and Mg–O"}, {"frequency_cm-1": 509, "symmetry": "A2u (∥ c)", "relative_intensity": 0, "raman_active": false, "kinetic_energy": "O 94%", "motion": "stretches Ni–O"}, {"frequency_cm-1": 561, "symmetry": "A1g", "relative_intensity": null, "raman_active": true, "kinetic_energy": "O 100%", "motion": "stretches Ni–O"}, {"frequency_cm-1": 562, "symmetry": "A1g", "relative_intensity": null, "raman_active": true, "kinetic_energy": "O 100%"}, {"frequency_cm-1": 564, "symmetry": "Eg", "relative_intensity": null, "raman_active": true, "kinetic_energy": "O 100%"}]}, "ground_state": {"method": "r²SCAN+U", "program": "dft", "energy_above_hull_meV_per_atom": 9, "magnetic_order": "ferrimagnetic"}, "notes_on_the_results": {"notes": ["Those differ slightly, which adds to the error of any difference between the runs, and can by itself fail a check.", "The field's k-mesh was a little too coarse. So HSE06's response is corrected by half of the change that PBEsol+U shows from that mesh to a converged one, since HSE06's electronic permittivity changed by about that share in our tests. Uncorrected, the mean electronic permittivity is 4.06. In our tests HSE06's electronic permittivity was 5% below the measured one in MnO, and 7 to 25% below PBEsol+U's in four oxides.", "The Born charges, as means over directions and each element's atoms, are 2.19 for Mg, 2.02 for Ni and −2.08 for O."]}, "run_times": {"this_property": ["r²SCAN+U finite-difference Γ-point phonons with their ground state (16 atoms, 4×4×4 k-mesh, spin-polarised): 3.7 min on 16 vCPUs (Intel Xeon).", "r²SCAN+U single point with Berry-phase polarisation, 13 runs (16 atoms, 4×4×4 k-mesh, spin-polarised): 25 to 73 s each on 4 vCPUs (Intel Xeon), summing to 11 min.", "HSE06 single point (16 atoms, 16 k-points, spin-polarised): 15 s on 16 vCPUs (Intel Xeon).", "HSE06 DFPT permittivity and Born charges with their ground state (16 atoms, 16 k-points, spin-polarised): 7.3 min on 16 vCPUs (Intel Xeon).", "PBEsol+U single point (16 atoms, 4×4×4 k-mesh, spin-polarised): 9 s on 4 vCPUs (AMD EPYC).", "PBEsol+U single point (16 atoms, 7×7×7 k-mesh, spin-polarised): 16 s on 4 vCPUs (Intel Xeon).", "PBEsol+U single point with band energies, 2 runs (16 atoms, 7×7×7 k-mesh, spin-polarised): 12 s (bands at 63 k-points) and 16 s (bands at 29 k-points) on 16 vCPUs (Intel Xeon).", "PBEsol+U single point with band energies (16 atoms, 7×7×7 k-mesh, bands at 15 k-points, spin-polarised): 16 s on 4 vCPUs (Intel Xeon).", "PBEsol+U DFPT permittivity and Born charges with their ground state (16 atoms, 16 k-points, spin-polarised): 61 s on 4 vCPUs (Intel Xeon).", "PBEsol+U DFPT permittivity and Born charges with their ground state (16 atoms, 4×4×4 k-mesh, further k-points of its own for the field's response, spin-polarised): 39 s on 16 vCPUs (Intel Xeon).", "Together these used 4.2 vCPU-hours."]}}